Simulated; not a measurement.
{"formula": "LiIn2S3Br", "space_group": "R-3m", "property": "band gap", "method": {"name": "HSE06, without phonons or spin–orbit coupling, but for the values that name the coupling", "program": "dft", "known_error": "In our tests on 150 semiconductors to which it gave 1 to 4 eV, HSE06 missed the measured gap by 0.3 eV on average, and was up to about 1 eV too narrow in ionic ones."}, "values": {"band_gap_eV": 2.72, "gap_type": "direct", "valence_top_at": "Γ", "conduction_bottom_at": "Γ", "least_direct_gap_eV": 2.72, "band_gap_with_spin_orbit_eV": 2.72}, "structure": {"cell": {"a": 7.755, "c": 18.622}, "sites": [["Li", "6c", 0, 0, 0.4032], ["In", "3a", 0, 0, 0], ["In", "9d", 0.5, 0, 0.5], ["S", "18h", 0.1527, 0.8473, 0.0904], ["Br", "6c", 0, 0, 0.2638]], "relaxed_in": "r²SCAN", "starting_structure": "a calculated one, made by putting other elements into a structure from the Materials Project or the Crystallography Open Database and relaxing it with the learned potential PET-OMat"}, "ground_state": {"method": "r²SCAN", "program": "dft", "energy_above_hull_meV_per_atom": 32, "band_gap_eV": 2.2, "magnetic_order": "none"}, "notes_on_the_results": {"notes": ["Spin–orbit coupling doesn't change the gap in r²SCAN on this structure, and so is taken not to change HSE06's."]}, "run_times": {"this_property": ["HSE06 single point with band energies (14 atoms, 3×3×3 k-mesh, bands at 5 k-points): 12 s on 16 vCPUs (AMD EPYC).", "r²SCAN+SOC single point with band energies (14 atoms, 3×3×3 k-mesh, with a search for the band edges over many further k-points): 14 s on 16 vCPUs (Intel Xeon).", "Together these used 6.9 vCPU-minutes.", "Of these, the runs added for a study of the band edges with spin–orbit coupling (methods run: r²SCAN+SOC) used 3.7 vCPU-minutes.", "A calculation may also rest on runs that weren't added for it."]}}